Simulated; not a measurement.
{"formula": "ZnCrRhO4", "space_group": "Imma", "property": "Bader charges", "method": {"name": "r²SCAN+U (U = 1 eV on Cr), with Bader's analysis of the density", "program": "our DFT code", "known_error": "In our tests on over 100 crystals, our DFT code's and VASP's mean charges of an element differed by 0.01 e in the median, and by about 0.3 e at most, in perchlorates, where our DFT code's match a calculation with all the electrons."}, "notes": ["Sites are numbered by element in the order of the structure's list, and are given only where an element's atoms differ by 0.05 e or more.", "A Bader charge is not an oxidation state: in a salt it's usually smaller, and in an alloy it also counts how the atoms share the space.", "Our own script averages the atoms' charges, and gives any maximum of the density on a bond between two like atoms of a non-metal or metalloid to those atoms.", "The remaining notes are on the crystal's structure and ground state.", "In our tests on oxides, the gap in r²SCAN with a U missed measured ones by 0.5 eV on average, and was about as often too wide as too narrow.", "r²SCAN+U can choose the wrong magnetic order, or give one to a crystal that really has none."], "structure": {"cell": {"a": 5.887, "b": 6.036, "c": 8.395}, "sites": [["Zn", "4e", 0, 0.25, 0.6299], ["Cr", "4c", 0.25, 0.25, 0.25], ["Rh", "4a", 0, 0, 0], ["O", "8h", 0, 0.0254, 0.2444], ["O", "8i", 0.2333, 0.25, 0.013]], "relaxed_in": "r²SCAN+U (U = 1 eV on Cr)", "starting_structure": "a calculated one from the Alexandria database"}, "values": {"mean_charges_e": {"Zn": 1.34, "Cr": 1.86, "Rh": 1.34, "O": -1.14}, "charges_of_unlike_sites_e": {"O1": -1.18, "O2": -1.09}, "mean_basin_volumes_Å3": {"Zn": 10.9, "Cr": 7.6, "Rh": 11.7, "O": 11.1}}, "ground_state": {"method": "r²SCAN+U", "program": "our DFT code", "energy_above_hull_meV_per_atom": 0, "magnetic_order": "antiferromagnetic"}, "run_times": {"this_property": ["Our DFT code, r²SCAN+U single point with Bader charges (28 atoms, 160 k-points, spin-polarised): 57 s on 16 vCPUs (AMD EPYC)."]}}